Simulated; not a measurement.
{"formula": "Sr3Ga3Al8", "space_group": "Immm", "property": "optical response and colour of a metal", "method": {"name": "r²SCAN", "program": "dft", "known_error": "In our tests on 21 metals, its reflectance near 633 nm missed the measured one by 4 percentage points in the median, but by 19 to 28 in copper, TiN and AuAl₂, and in an earlier test by 38 in VN."}, "notes": ["The spectrum is that of independent particles, without local fields or spin–orbit coupling. The free electrons' damping isn't calculated, but taken as 0.1 eV. The transitions between bands are smeared by 0.1 eV, and their lifetimes, which would smooth peaks and dips, are left out.", "A reflectance is a flat surface's at normal incidence, and the colour is that of its mirror reflection in daylight. They and ε are means over polarisations. The film is free-standing and has that mean ε, and the sunlight is AM1.5G. The sphere is far smaller than the wavelength, and a value for a range is a mean over photon energy. The dip is the lowest clear local minimum from 390 to 750 nm, and its place is only rough.", "The lowest plasmon is taken as the first energy at which ε₁ rises through zero with an ε₂ under 2, or under 5 if that zero is sharp. The strongest peak of energy loss can lie far higher. Over 8 eV ε₁ often grazes zero, so the plasmon can be many eV wide, and another zero could have counted. Its energy hasn't been tested against measurement."], "values": {"unscreened_plasma_energy_of_free_electrons_eV": 4.67, "least_unscreened_plasma_energy_over_polarisations_eV": 4.3, "polarisation_of_plasmon_and_onset": "along c", "lowest_plasmon_eV": 12.88, "interband_onset_eV": null, "reflectance_percent": {"450 nm": 65, "550 nm": 64, "633 nm": 61, "650 nm": 60}, "permittivity_at_633_nm": {"ε1": -2.9, "ε2": 28}, "dip_in_reflectance": {"wavelength_nm": 660, "reflectance_percent": 60}, "interband_ε2": {"0.5 eV": 93, "0.75 eV": 43, "1 eV": 35, "1.25 eV": 26, "1.5 eV": 26, "2 eV": 28, "3 eV": 17, "5 eV": 3.7}, "plasmonic_quality_−ε1/ε2_at_633_nm": 0.11, "colour_CIELAB": {"L*": 84, "a*": -1, "b*": -2, "C*": 2}, "sunlight_absorbed_by_an_opaque_piece_percent": 33, "daylight_through_a_10_nm_film_percent": 15, "width_of_hyperbolic_range_eV": 0.0, "absorption_of_a_small_sphere_in_water_um2_per_um3": {"400 to 700 nm": 11, "700 to 1350 nm": 4.8}, "mean_interband_ε2_from_800_to_2500_nm": 38}, "structure": {"cell": {"a": 4.514, "b": 10.47, "c": 12.949}, "sites": [["Sr", "2a", 0, 0, 0], ["Sr", "4i", 0, 0, 0.3194], ["Ga", "2d", 0.5, 0, 0.5], ["Ga", "4h", 0, 0.2189, 0.5], ["Al", "8l", 0, 0.2701, 0.1432], ["Al", "8l", 0, 0.3704, 0.3373]], "relaxed_in": "r²SCAN", "starting_structure": "a calculated one from the Alexandria database"}, "ground_state": {"method": "r²SCAN", "program": "dft", "energy_above_hull_meV_per_atom": 128, "magnetic_order": "none"}, "notes_on_the_results": {"notes": ["The free electrons' plasma energy is 4.67 eV (4.7 along a, 4.3 along b and 5.0 along c). The plasmon is given for light polarised along c, where the crystal conducts best. With the transitions between bands, the lowest plasmon lies at 12.88 eV, where that polarisation's ε₁ rises through zero and ε₂, with the free electrons' part, is 0.15.", "For light polarised along c, the ε₂ of the transitions between bands is already over 1 at 0.3 eV, the lowest energy that is looked at, so no onset is given. A clear window, in which it stays under 1 just above the plasmon, is looked for only where the plasmon lies under 5 eV.", "At 633 nm, depending on the polarisation, it reflects 63% along a, 59% along b and 60% along c, a contrast of 4 points.", "The absorption of a small sphere of it in water has no strong, clear peak between 0.5 and 5 eV, but rises to 104 μm² per μm³ by 5 eV. The sphere's plasmon needs ε₁ near −3.5 and a small ε₂.", "From 1.54 eV to 1.61 eV, ε₁ is negative for one polarisation and positive for another. But to count as hyperbolic it has to be larger in size than ε₂ in both, and no such range is 0.05 eV wide. Within that stretch it comes nearest at 1.59 eV, where ε is −0.95 + 27i along a, 0.10 + 27i along b and −7.8 + 27i along c."]}, "run_times": {"this_property": ["r²SCAN single point with independent-particle optics (14 atoms, 288 k-points, 144-point k-mesh for the optics, 150 bands, k·p interpolation between the k-points): 80 s on 16 vCPUs (Intel Xeon)."]}}